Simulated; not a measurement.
{"formula": "Tl2ReCl4F2", "space_group": "C2/m", "property": "refractive index and optical absorption", "method": {"name": "r²SCAN+rVV10 by independent particles, moved to HSE06's gap, without excitons, local fields, phonons or spin–orbit coupling", "program": "dft", "known_error": "We have no test on magnets, and in our tests on 54 other crystals with direct gaps over 1.2 eV, it missed the refractive index measured below the gap by 3% on average."}, "notes": ["Spin–orbit coupling, which is left out, may change the gap and this spectrum.", "The onsets share the error of HSE06's gap. In our one test on a magnet of a 4d or 5d metal HSE06's gap was about 2 eV wider than the measured one, and in 44 magnetic insulators of 3d metals it missed by 0.7 eV on average.", "The remaining notes are on the crystal's structure and ground state.", "Without a U, the gap in r²SCAN+rVV10 of a compound with moments on an open d shell can be several times too narrow.", "With spin–orbit coupling a gap in r²SCAN+rVV10 is usually too narrow, so it needn't be nearer the real one than the gap without.", "The magnetic orders were compared without spin–orbit coupling, which is strong on Re, and can change which is lowest.", "r²SCAN+rVV10 can choose the wrong magnetic order, or give one to a crystal that really has none."], "structure": {"cell": {"a": 10.998, "b": 6.823, "c": 5.532, "beta": 100.7}, "sites": [["Tl", "4i", 0.3288, 0, 0.6856], ["Re", "2a", 0, 0, 0], ["Cl", "8j", 0.0974, 0.2459, 0.8045], ["F", "4i", 0.1421, 0, 0.2716]], "relaxed_in": "r²SCAN+rVV10", "starting_structure": "a calculated one from the Alexandria database"}, "values": {"refractive_index_at_long_wavelengths": 2.02, "electronic_permittivity": 4.09, "refractive_index_at_589_nm": 2.09, "refractive_index_at_589_nm_by_polarisation": {"at 45° from c": 1.96, "nearly perpendicular to the ac plane": 2.13, "at 35° from a": 2.17}, "birefringence_at_long_wavelengths": 0.186, "birefringence_at_589_nm": 0.218, "abbe_number": 19, "onset_of_direct_absorption_at_1_per_μm_eV": 2.86, "onset_above_band_gap_eV": 0.16, "onset_of_direct_absorption_at_10_per_μm_eV": 4.41, "direct_absorption_at_589_nm_per_μm": 0, "efficiency_of_an_ideal_solar_cell_0.5_μm_thick_by_direct_absorption_percent": 3.8}, "ground_state": {"method": "r²SCAN+rVV10", "program": "dft", "energy_above_hull_meV_per_atom": 27, "magnetic_order": "antiferromagnetic"}, "notes_on_the_results": {"notes": ["Every transition is moved up by 1.18 eV, which makes the least direct gap 2.85 eV, as in HSE06. The band gap in HSE06 is 2.70 eV, and without phonons nothing is absorbed between the two.", "The transition across r²SCAN+rVV10's least direct gap is forbidden or nearly so: its Kane energy 2|p|²/m is under 0.01 eV. No transition at that point up to 3.0 eV higher has a mean Kane energy of 1 eV.", "Some polarisation reaches 1 per μm at 2.85 eV, and at 2.95 eV all of them do, a spread of 0.10 eV. The first polarisation lies at 36° from a and the last at 9° from b, 79° apart.", "Up to 10 eV, the mean ε₂, smoothed by 0.1 eV, has peaks of 0.57 at 3.4 eV, 2.0 at 4.5 eV, 1.7 at 5.1 eV and 6.5 at 7.3 eV.", "Sunlight (AM1.5G) offers 4.0 mA/cm² above the band gap of 2.70 eV, of which a film 500 nm thick on a mirror, with no reflection at its front, absorbs 1.8 by direct transitions. With only the radiative loss of a perfect absorber with that gap, a film's efficiency would be 3.8%.", "In a magnet one shift for all transitions is crude, and those within an ion's own shell, which colour many such crystals, are missing. Its magnetic order, with its orbitals, has less symmetry than the given structure, and so adds to any difference between polarisations. Domains, or warmth, would average that part out. With Tl, spin–orbit coupling could lower the edge by anything from almost nothing to about 1.2 eV, and no value from this spectrum is corrected for that. If p, d or f levels of Tl and Re form a band edge, spin–orbit coupling mixes them, which can brighten a weak or forbidden transition, though not one that parity forbids, and can shrink the spread between polarisations."]}, "run_times": {"this_property": ["HSE06 single point with band energies (18 atoms, 18 k-points, bands at 9 k-points, spin-polarised): 41 s on 16 vCPUs (Intel Xeon).", "r²SCAN+rVV10 single point with independent-particle optics (18 atoms, 126 k-points, 169 bands, k·p interpolation between the k-points, spin-polarised): 61 s on 16 vCPUs (AMD EPYC).", "r²SCAN+rVV10 single point with independent-particle optics (18 atoms, 126 k-points, 1 k-point for the optics, 41 empty bands, spin-polarised): 75 s on 16 vCPUs (Intel Xeon).", "Together these used 47 vCPU-minutes."]}}